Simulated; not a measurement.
{"formula": "La2Pd4InGa3", "space_group": "P-4m2", "property": "surface energy and work function", "of": {"face": "(0 0 1)", "terminations": ["half a plane of Pd, with La at 1.19 Å beneath it as cut", "half a plane of Pd, with InGa at 1.47 Å beneath it as cut"]}, "method": {"name": "r²SCAN on a slab", "program": "dft", "known_error": "In our r²SCAN tests, work functions were 0.2 eV too low on average and up to 0.7 (37 faces of 16 crystals), and five elements' mean surface energies within 21% of measurement; compounds' are untested."}, "notes": ["The surface stress is rough: in our test on one face of a metal, it went from 0.8 to 1.9 N/m with the mesh and the thickness.", "The cut leaves half of one plane on each side, and a face that ends in a whole plane can have very different values.", "The cut breaks 10.1 La–Ga (3.46 Å), 10.1 La–In (3.46 Å), 10.1 La–Pd (3.36 Å), 7.6 Pd–Ga (2.48 to 2.67 Å) and 5.1 Pd–In (2.67 Å) bonds per nm², for the two new faces together.", "The slab's two sides differ, so its energy and stress are their means, and any pair of numbers is in the order of the terminations.", "The slab is bare and stoichiometric. A learned potential (PET-OMat) chose its cut and starting positions, from which r²SCAN relaxed it, with its middle held. A reconstruction may have been missed, and no other thickness was tried."], "structure": {"cell": {"a": 4.45, "c": 10.295}, "sites": [["La", "2g", 0, 0.5, 0.2424], ["Pd", "1a", 0, 0, 0], ["Pd", "1b", 0.5, 0.5, 0], ["Pd", "2g", 0, 0.5, 0.6425], ["In", "1c", 0.5, 0.5, 0.5], ["Ga", "1d", 0, 0, 0.5], ["Ga", "2g", 0, 0.5, 0.8831]], "relaxed_in": "r²SCAN", "starting_structure": "a calculated one from the Alexandria database", "slab": {"atoms": 40, "thickness_A": 20.6, "surface_cell": {"a": 4.45, "b": 8.9, "gamma": 90.0}}}, "values": {"mean_surface_energy_J_per_m2": 1.22, "work_function_eV": [3.24, 4.22], "mean_tensile_surface_stress_averaged_over_directions_N_per_m": 0.6, "outer_atoms_move_out_from_slab_middle_A": [{"Pd": -0.27}, {"Pd": -0.76}]}, "ground_state": {"method": "r²SCAN", "program": "dft", "energy_above_hull_meV_per_atom": 12, "magnetic_order": "none"}, "notes_on_the_results": {"notes": ["Another cut of this face gives 1.28 J/m², as the mean of its two sides."]}, "run_times": {"this_property": ["The learned potential PET-OMat, first guess at the structure, which DFT may not use (10 atoms): 9 s on 4 vCPUs (Intel Xeon).", "The learned potential PET-OMat, screening and relaxations of candidate slabs, 3 runs (at most 112 atoms): from 32 s (1 face) to 4.2 min (13 faces) on 16 vCPUs, summing to 5.3 min.", "r²SCAN relaxation in a fixed cell, 4 runs (cell with vacuum): from 59 s (30 atoms, 36 k-points, 5 steps) to 2.1 min (40 atoms, 18 k-points, 8 steps) on 16 vCPUs (Intel Xeon), summing to 6.2 min.", "r²SCAN single point, 8 runs: from 31 s (10 atoms, 1,183 k-points) to 1.7 min (40 atoms, 91 k-points, cell with vacuum) on 16 vCPUs, summing to 8.0 min.", "Together these used 5.2 vCPU-hours.", "These runs were for 4 cuts of its faces together."]}}